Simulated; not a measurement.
{"formula": "Ba2CuTaO6", "space_group": "Fm-3m", "property": "band gap", "method": {"name": "HSE06, without phonons or spin–orbit coupling, but for the values that name the coupling", "program": "dft", "known_error": "In our tests on nine magnetic oxides of copper, HSE06's gap was always wider than the measured one, by 1.4 eV on average."}, "notes": ["Whether the gap is direct is judged in the zone of the magnetic cell, which is twice as large as the crystal's primitive cell and folds its bands.", "That is with the moments along c, and is only an estimate, since a magnet's band edges may be other states in the two methods.", "The remaining notes are on the crystal's structure and ground state.", "r²SCAN can choose the wrong magnetic order, or give one to a crystal that really has none."], "values": {"band_gap_eV": 2.0, "gap_type": "indirect", "least_direct_gap_eV": 2.09, "band_gap_with_spin_orbit_eV": 1.97}, "structure": {"cell": {"a": 8.064}, "sites": [["Ba", "8c", 0.25, 0.25, 0.25], ["Cu", "4a", 0, 0, 0], ["Ta", "4b", 0.5, 0.5, 0.5], ["O", "24e", 0.253, 0, 0]], "relaxed_in": "r²SCAN", "starting_structure": "a calculated one from the Alexandria database"}, "ground_state": {"method": "r²SCAN", "program": "dft", "energy_above_hull_meV_per_atom": 36, "band_gap_eV": 0.91, "band_gap_with_spin_orbit_eV": 0.87, "magnetic_order": "antiferromagnetic"}, "notes_on_the_results": {"notes": ["The gap with spin–orbit coupling is HSE06's, less the 0.03 eV that the coupling takes from the gap in r²SCAN on this structure."]}, "run_times": {"this_property": ["HSE06 single point with band energies (20 atoms, 32 k-points, bands at 4 k-points, spin-polarised): 3.4 min on 16 vCPUs (Intel Xeon)."]}}